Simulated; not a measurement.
{"formula": "NiIr5S8", "space_group": "F-43m", "property": "Bader charges", "method": {"name": "r²SCAN, with Bader's analysis of the density", "program": "our DFT code", "known_error": "In our tests on over 100 crystals, our DFT code's and VASP's mean charges of an element differed by 0.01 e in the median, and by about 0.3 e at most, in perchlorates, where our DFT code's match a calculation with all the electrons."}, "notes": ["Sites are numbered by element in the order of the structure's list, and are given only where an element's atoms differ by 0.05 e or more.", "A Bader charge is not an oxidation state: in a salt it's usually smaller, and in an alloy it also counts how the atoms share the space.", "Our own script averages the atoms' charges, and gives any maximum of the density on a bond between two like atoms of a non-metal or metalloid to those atoms.", "Electrons between the atoms, as in an electride, count as an atom's unless the density has a maximum there.", "The values leave out spin–orbit coupling."], "structure": {"cell": {"a": 9.768}, "sites": [["Ni", "4a", 0, 0, 0], ["Ir", "4c", 0.25, 0.25, 0.25], ["Ir", "16e", 0.6272, 0.6272, 0.6272], ["S", "16e", 0.3841, 0.3841, 0.3841], ["S", "16e", 0.8695, 0.8695, 0.8695]], "relaxed_in": "r²SCAN", "starting_structure": "a calculated one from the Alexandria database"}, "values": {"mean_charges_e": {"Ni": 0.5, "Ir": 0.53, "S": -0.4}, "charges_of_unlike_sites_e": {"Ir1": 0.34, "Ir2": 0.58, "S1": -0.35, "S2": -0.44}, "mean_basin_volumes_Å3": {"Ni": 13.4, "Ir": 16.3, "S": 17.3}}, "ground_state": {"method": "r²SCAN", "program": "our DFT code", "energy_above_hull_meV_per_atom": 80, "magnetic_order": "none"}, "run_times": {"this_property": ["Our DFT code, r²SCAN single point with Bader charges (14 atoms, 7×7×7 k-mesh): 33 s on 4 vCPUs (AMD EPYC)."]}}